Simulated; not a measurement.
{"formula": "Ba2CaPt4Ga3", "space_group": "P-4m2", "property": "Bader charges", "method": {"name": "r²SCAN, with Bader's analysis of the density", "program": "our DFT code", "known_error": "In our tests on over 100 crystals, our DFT code's and VASP's mean charges of an element differed by 0.01 e in the median, and by about 0.3 e at most, in perchlorates, where our DFT code's match a calculation with all the electrons."}, "notes": ["Sites are numbered by element in the order of the structure's list, and are given only where an element's atoms differ by 0.05 e or more.", "A Bader charge is not an oxidation state: in a salt it's usually smaller, and in an alloy it also counts how the atoms share the space.", "Our own script averages the atoms' charges, and gives any maximum of the density on a bond between two like atoms of a non-metal or metalloid to those atoms.", "Electrons between the atoms, as in an electride, count as an atom's unless the density has a maximum there.", "The values leave out spin–orbit coupling."], "values": {"mean_charges_e": {"Ba": 1.29, "Ca": 1.32, "Pt": -1.22, "Ga": 0.33}, "charges_of_unlike_sites_e": {"Pt1": -0.97, "Pt2": -0.97, "Pt3": -1.48, "Ga1": 0.01, "Ga2": 0.49}, "mean_basin_volumes_Å3": {"Ba": 24.9, "Ca": 13.2, "Pt": 27.5, "Ga": 16.8}}, "structure": {"cell": {"a": 4.497, "c": 11.05}, "sites": [["Ba", "2g", 0, 0.5, 0.2654], ["Ca", "1a", 0, 0, 0], ["Pt", "1c", 0.5, 0.5, 0.5], ["Pt", "1d", 0, 0, 0.5], ["Pt", "2g", 0, 0.5, 0.8473], ["Ga", "1b", 0.5, 0.5, 0], ["Ga", "2g", 0, 0.5, 0.6092]], "relaxed_in": "r²SCAN", "starting_structure": "a calculated one from the Alexandria database"}, "ground_state": {"method": "r²SCAN", "program": "our DFT code", "energy_above_hull_meV_per_atom": 87, "magnetic_order": "none"}, "run_times": {"this_property": ["Our DFT code, r²SCAN single point with Bader charges (10 atoms, 384 k-points): 36 s on 4 vCPUs (AMD EPYC)."]}}